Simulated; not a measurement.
{"formula": "GeSi2As3", "space_group": "C2/m", "property": "surface energy and band edges", "of": {"face": "(2 0 -1)", "termination": "As, with 2 As at 0.56 Å beneath it as cut"}, "method": {"name": "r²SCAN+rVV10 on a slab, with HSE06 for the band edges that are marked so", "program": "dft", "known_error": "In our tests on ten faces, ionisation energies were on average 0.4 eV off in HSE06 and 0.8 in r²SCAN, and up to 1.1 and 1.7 too low (MgO), and seven faces' affinities 0.3 and 0.4 eV off on average, and up to 0.9 and 1.2; the surface energy is untested."}, "notes": ["Layers, chains or molecules can stay where the learned potential left them, with forces under the limit, so the outer atoms' moves are unsure.", "The cut breaks no bond between nearest neighbours.", "The slab is bare and stoichiometric. A learned potential (PET-OMat) chose its cut and starting positions, from which r²SCAN+rVV10 relaxed it, with its middle held. A reconstruction may have been missed."], "caution": "The crystal's structure or ground state is in some doubt; see the notes after the results.", "values": {"surface_energy_J_per_m2": 0.15, "cleavage_energy_meV_per_A2": 18.7, "ionisation_energy_eV": 5.0, "electron_affinity_eV": 4.1, "ionisation_energy_hse06_eV": 5.14, "electron_affinity_hse06_eV": 3.89, "gap_at_face_eV": 0.9, "tensile_surface_stress_averaged_over_directions_N_per_m": 0.3, "outer_atoms_move_out_from_slab_middle_A": {"As": -0.01}}, "structure": {"cell": {"a": 16.132, "b": 3.707, "c": 9.63, "beta": 105.05}, "sites": [["Ge", "4i", 0.0682, 0, 0.0923], ["Si", "4i", 0.262, 0, 0.7066], ["Si", "4i", 0.3683, 0, 0.582], ["As", "4i", 0.0388, 0, 0.3325], ["As", "4i", 0.3344, 0, 0.3269], ["As", "4i", 0.3426, 0, 0.9507]], "relaxed_in": "r²SCAN+rVV10", "starting_structure": "a calculated one from the Open Quantum Materials Database", "slab": {"atoms": 36, "thickness_A": 20.8, "surface_cell": {"a": 3.71, "b": 10.99, "gamma": 80.3}}}, "ground_state": {"method": "r²SCAN+rVV10", "program": "dft", "energy_above_hull_meV_per_atom": 0, "magnetic_order": "none"}, "notes_on_the_results": {"notes": ["The remaining notes are on the crystal's structure and ground state.", "At its size, the gap in r²SCAN+rVV10 is typically 20 to 40% too narrow, by our tests, and can be under half the real one."]}, "run_times": {"this_property": ["The learned potential PET-OMat, first guess at the structure, which DFT may not use (12 atoms): 12 s on 4 vCPUs (Intel Xeon).", "The learned potential PET-OMat, screening and relaxations of candidate slabs (at most 128 atoms, 14 faces): 5.6 min on 16 vCPUs (AMD EPYC).", "r²SCAN+rVV10 relaxation in a fixed cell, 2 runs (10 k-points, cell with vacuum): 21 s (24 atoms, 4 steps) and 26 s (36 atoms, 2 steps) on 16 vCPUs (Intel Xeon).", "r²SCAN+rVV10 single point, 3 runs: from 23 s (12 atoms, 48 k-points) to 55 s (24 atoms, 12 k-points, cell with vacuum) on 4 vCPUs (Intel Xeon), summing to 2.1 min.", "r²SCAN+rVV10 single point (36 atoms, 12 k-points, cell with vacuum): 25 s on 16 vCPUs (Intel Xeon).", "r²SCAN+rVV10 single point with band energies (36 atoms, 12 k-points, bands at 24 k-points, cell with vacuum): 53 s on 16 vCPUs (Intel Xeon).", "r²SCAN+rVV10 single point with band energies, 2 runs (12 atoms, bands at 1 k-point): 12 s (60 k-points) and 20 s (36 k-points) on 4 vCPUs (Intel Xeon).", "HSE06 single point with band energies (12 atoms, 60 k-points, bands at 4 k-points): 36 s on 16 vCPUs (AMD EPYC).", "HSE06 single point (24 atoms, 8 k-points, cell with vacuum): 45 s on 16 vCPUs (Intel Xeon).", "Together these used 2.6 vCPU-hours."]}}